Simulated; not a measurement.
{"formula": "Co2Al3", "space_group": "I4/mmm", "property": "electric field gradients and quadrupole couplings", "method": {"name": "r²SCAN", "program": "dft", "known_error": "In our tests on 74 crystals, none a known magnet or with a U, 83 quadrupole couplings lay typically 10% from the measured ones, but small ones can be far off, and in four salts with nearly degenerate d orbitals Fe's Mössbauer splittings were mostly 1.6 to 3 times too large."}, "notes": ["The gradients are for atoms at rest. Vzz is the tensor's principal value of largest size. A coupling is the size of eQVzz/h, for the isotope's tabulated quadrupole moment Q (Stone, IAEA, INDC(NDS)-0833, 2021). A site's number counts its element's sites in the structure's order.", "The gradients are those of the magnetic state, whose order, uneven filling of the orbitals or slight distortion can give a site a gradient or an asymmetry that the structure's symmetry forbids. Where it makes a site's atoms differ, the largest is given. An NQR line leaves out the hyperfine field of that order, which would split it.", "The remaining notes are on the crystal's structure and ground state.", "r²SCAN puts the magnetic metals Cr, Fe and Co too low in energy beside many of their compounds, so one that has been made can seem unstable, most of all where that element is among its competing phases.", "r²SCAN can give a metal moments that are too large, or that the real one lacks, and can choose the wrong order."], "caution": "Some of these results are doubtful; see the notes after them.", "structure": {"cell": {"a": 2.949, "c": 14.02}, "sites": [["Co", "4e", 0, 0, 0.3981], ["Al", "2a", 0, 0, 0], ["Al", "4e", 0, 0, 0.1899]], "relaxed_in": "r²SCAN", "starting_structure": "a calculated one from the Alexandria database"}, "values": {"sites": {"Co": {"Vzz_1e21_V_per_m2": -1.92, "asymmetry": 0.0, "isotope": "59Co", "quadrupole_coupling_size_MHz": 19.5, "highest_NQR_line_MHz": 4.17}, "Al1": {"Vzz_1e21_V_per_m2": -0.13, "asymmetry": 0.0, "Vzz_axis": "along c (towards a neighbouring Al)", "isotope": "27Al", "quadrupole_coupling_size_MHz": 0.45, "highest_NQR_line_MHz": 0.135}, "Al2": {"Vzz_1e21_V_per_m2": 0.03}}}, "ground_state": {"method": "r²SCAN", "program": "dft", "energy_above_hull_meV_per_atom": 19, "magnetic_order": "antiferromagnetic", "kind_of_order_is_decided_in_this_method": false}, "notes_on_the_results": {"notes": ["At Al2, a coarser mesh of k-points changes the gradient by 22%.", "By Löwdin's projections, Al1's p orbital along the axis of Vzz holds 0.78 electrons, and the two across it 0.82 each on average; Al2's p orbital along the axis of Vzz holds 0.79 electrons, and the two across it 0.77 each on average. These counts move charge from anions to cations, so they compare only between sites with like neighbours, and to about 0.03 electron. In our tests an imbalance of under 0.2 electron followed the gradient poorly.", "At Co, a coarser mesh of k-points may change the gradient by up to a quarter, or by 0.04 × 10²¹ V/m² where it is small.", "At Al2 the asymmetry comes out as 0.00, with Vzz along c (towards a neighbouring Al), and 27Al's coupling and highest NQR line as 0.111 and 0.033 MHz. Only Vzz is given as a value, and it shows only that the gradient is near zero, since in a metal so small a one may be mostly the k-mesh's noise.", "The remaining notes are on the crystal's structure and ground state.", "The magnetic order is undecided, since the lowest states are too close to rank with confidence."]}, "run_times": {"this_property": ["r²SCAN single point with electric field gradients, 2 runs (10 atoms, spin-polarised): 16 s (1,452 k-points) and 41 s (3,136 k-points) on 16 vCPUs (AMD EPYC).", "r²SCAN single point (10 atoms, 800 k-points, spin-polarised): 15 s on 16 vCPUs (AMD EPYC).", "Together these used 19 vCPU-minutes."]}}